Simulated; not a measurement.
{"formula": "C10H26Co3N4O20P4", "space_group": "P-1", "property": "Bader charges", "method": {"name": "r²SCAN+U+rVV10 (U = 2.3 eV on Co), with Bader's analysis of the density", "program": "our DFT code", "known_error": "In our tests on over 100 crystals, our DFT code's and VASP's mean charges of an element differed by 0.01 e in the median, and by about 0.3 e at most, in perchlorates, where our DFT code's match a calculation with all the electrons."}, "notes": ["Sites are numbered by element in the order of the structure's list, and are given only where an element's atoms differ by 0.05 e or more.", "A Bader charge is not an oxidation state: in a salt it's usually smaller, and in an alloy it also counts how the atoms share the space.", "Our own script averages the atoms' charges, and gives any maximum of the density on a bond between two like atoms of a non-metal or metalloid to those atoms.", "The remaining notes are on the crystal's structure and ground state.", "In our tests on oxides, the gap in r²SCAN with a U missed measured ones by 0.5 eV on average, and was about as often too wide as too narrow.", "r²SCAN+U+rVV10 can choose the wrong magnetic order, or give one to a crystal that really has none."], "caution": "The crystal's structure or ground state is in some doubt; see the notes after the results.", "structure": {"cell": {"a": 5.069, "b": 9.476, "c": 12.36, "alpha": 87.48, "beta": 87.8, "gamma": 77.99}, "sites": [["N", "2i", 0.1774, 0.5159, 0.7348], ["N", "2i", 0.3504, 0.3048, 0.666], ["H", "2i", 0.0307, 0.571, 0.3851], ["H", "2i", 0.0411, 0.3297, 0.1641], ["H", "2i", 0.1619, 0.5196, 0.0462], ["H", "2i", 0.1223, 0.2384, 0.914], ["H", "2i", 0.1861, 0.3421, 0.2912], ["H", "2i", 0.2334, 0.6725, 0.0141], ["H", "2i", 0.1964, 0.1156, 0.8295], ["H", "2i", 0.2862, 0.7395, 0.2441], ["H", "2i", 0.5079, 0.8523, 0.015], ["H", "2i", 0.4636, 0.8549, 0.7291], ["H", "2i", 0.534, 0.638, 0.4892], ["H", "2i", 0.3912, 0.821, 0.9012], ["H", "2i", 0.4926, 0.5285, 0.8411], ["Co", "1a", 0, 0, 0], ["Co", "2i", 0.3438, 0.1023, 0.595], ["C", "2i", -0.0016, 0.3431, 0.2508], ["C", "2i", 0.124, 0.7843, 0.7064], ["C", "2i", 0.1429, 0.4167, 0.665], ["C", "2i", 0.42, 0.465, 0.7835], ["C", "2i", 0.5257, 0.3346, 0.7403], ["P", "2i", 0.105, 0.0445, 0.2535], ["P", "2i", 0.1871, 0.7811, 0.5591], ["O", "2i", 0.0534, 0.0727, 0.7153], ["O", "2i", 0.072, 0.2264, 0.4928], ["O", "2i", 0.0881, 0.6186, 0.0258], ["O", "2i", 0.15, 0.0635, 0.1318], ["O", "2i", 0.2164, 0.1376, 0.9062], ["O", "2i", 0.3535, 0.8279, 0.9796], ["O", "2i", 0.3267, 0.9026, 0.5222], ["O", "2i", 0.3706, 0.7781, 0.7611], ["O", "2i", 0.3705, 0.0277, 0.3107], ["O", "2i", 0.3985, 0.6323, 0.5464]], "relaxed_in": "r²SCAN+U+rVV10 (U = 2.3 eV on Co)", "starting_structure": "a measured one from the Crystallography Open Database"}, "values": {"mean_charges_e": {"N": -1.33, "H": 0.43, "Co": 1.48, "C": 0.31, "P": 3.64, "O": -1.4}, "charges_of_unlike_sites_e": {"H1": 0.15, "H2": 0.08, "H3": 0.59, "H4": 0.64, "H5": 0.11, "H6": 0.64, "H7": 0.65, "H8": 0.13, "H9": 0.65, "H10": 0.64, "H11": 0.63, "H12": 0.64, "H13": 0.09, "C1": 0.34, "C2": -0.64, "C3": 1.06, "C4": 0.36, "C5": 0.42, "O1": -1.53, "O2": -1.53, "O3": -1.23, "O4": -1.53, "O5": -1.27, "O6": -1.27, "O7": -1.53, "O8": -1.19, "O9": -1.53, "O10": -1.43}, "mean_basin_volumes_Å3": {"N": 11.5, "H": 3.4, "Co": 9.3, "C": 9.1, "P": 3.5, "O": 15.6}}, "ground_state": {"method": "r²SCAN+U+rVV10", "program": "our DFT code", "energy_above_hull_meV_per_atom": 175, "magnetic_order": "ferrimagnetic", "kind_of_order_is_decided_in_this_method": false}, "notes_on_the_results": {"notes": ["The remaining notes are on the crystal's structure and ground state.", "The crystal's relaxation moved far from the starting structure.", "The magnetic order is undecided, since the lowest states are too close to rank with confidence."]}, "run_times": {"this_property": ["Our DFT code, r²SCAN+U+rVV10 single point with Bader charges (67 atoms, 80 k-points, spin-polarised): 4.4 min on 16 vCPUs (AMD EPYC)."]}}